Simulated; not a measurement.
{"formula": "Rb2Cd3(SO4)3(OH)2·2H2O", "space_group": "Cmc2_1", "property": "spin–orbit splittings at the band edges", "method": {"name": "r²SCAN with spin–orbit coupling", "program": "dft", "known_error": "In our tests on 11 semiconductors with no atom heavier than tellurium, r²SCAN's split-off energies were typically 5% under the measured ones (in Carrier and Wei, arXiv:cond-mat/0403409), while its gaps are usually too narrow, and its spin splittings have had only one test against measurement (Sakano et al., arXiv:1205.3005)."}, "notes": ["The bands, and so the gap, were made self-consistent with spin–orbit coupling, with no atom moved.", "Coordinates of k are in the reciprocal axes of the conventional cell.", "The remaining notes are on the crystal's structure and ground state.", "The gap in r²SCAN is typically 20 to 30% too narrow, by our tests."], "values": {"r²SCAN_gap_without_the_coupling_eV": 4.06, "r²SCAN_gap_with_the_coupling_eV": 4.06, "valence_top_at": "near k = (0.17, 0.5, 0)", "conduction_bottom_at": "Γ", "valence_spin_splitting_meV": 1, "valence_spin_splitting_coefficient_α_eV_Å": "under 0.05", "conduction_spin_splitting_meV": 0, "conduction_spin_splitting_coefficient_α_eV_Å": "under 0.05"}, "structure": {"cell": {"a": 18.438, "b": 8.113, "c": 10.268}, "sites": [["Rb", "8b", 0.1871, 0.0418, 0], ["Cd", "4a", 0, 0.1857, 0.2677], ["Cd", "8b", 0.0941, 0.4655, 0.5572], ["H", "4a", 0, 0.4319, 0.3886], ["H", "4a", 0, 0.4508, 0.7502], ["H", "8b", 0.0897, 0.1823, 0.7169], ["H", "8b", 0.1696, 0.2504, 0.7234], ["S", "4a", 0, 0.1904, 0.9387], ["S", "8b", 0.181, 0.3003, 0.2759], ["O", "4a", 0, 0.0806, 0.0536], ["O", "4a", 0, 0.0905, 0.8157], ["O", "4a", 0, 0.3421, 0.4502], ["O", "4a", 0, 0.4599, 0.188], ["O", "8b", 0.066, 0.2941, 0.9362], ["O", "8b", 0.125, 0.1679, 0.2695], ["O", "8b", 0.1286, 0.2278, 0.664], ["O", "8b", 0.1629, 0.422, 0.3776], ["O", "8b", 0.1858, 0.3837, 0.1465], ["O", "8b", 0.2514, 0.223, 0.3058]], "relaxed_in": "r²SCAN", "starting_structure": "a calculated one from the Materials Project"}, "ground_state": {"method": "r²SCAN", "program": "dft", "energy_above_hull_meV_per_atom": 12, "magnetic_order": "none"}, "notes_on_the_results": {"notes": ["Without the coupling, neither edge is a threefold level that lies clear of the other bands, so no split-off energy is given.", "Spins at the valence edge: the band's two branches lie 1.1 meV apart. The edge lies 0.114 Å⁻¹ from the zone-boundary point k = (0.5, 0.5, 0), where time reversal makes them meet, and under 1 meV higher than the band there. Near that point they have no splitting that is linear in k, or one with a coefficient under 0.05 eV Å. The fit gives about 0.011, which is too small to be resolved here.", "Spins at the conduction edge: the band's two branches lie within 1 meV of each other. Near Γ they have no splitting that is linear in k, or one with a coefficient under 0.05 eV Å."]}, "run_times": {"this_property": ["r²SCAN+SOC single point with band energies (60 atoms, 3×3×3 k-mesh, with a search for the band edges over many further k-points): 5.1 min on 16 vCPUs (AMD EPYC)."]}}